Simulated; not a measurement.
{"formula": "Rb2MnZr3S8", "space_group": "R3m", "property": "Bader charges", "method": {"name": "r²SCAN+rVV10, with Bader's analysis of the density", "program": "our DFT code", "known_error": "In our tests on over 100 crystals, our DFT code's and VASP's mean charges of an element differed by 0.01 e in the median, and by about 0.3 e at most, in perchlorates, where our DFT code's match a calculation with all the electrons."}, "notes": ["Sites are numbered by element in the order of the structure's list, and are given only where an element's atoms differ by 0.05 e or more.", "A Bader charge is not an oxidation state: in a salt it's usually smaller, and in an alloy it also counts how the atoms share the space.", "Our own script averages the atoms' charges, and gives any maximum of the density on a bond between two like atoms of a non-metal or metalloid to those atoms.", "The remaining notes are on the crystal's structure and ground state.", "Without a U, the gap in r²SCAN+rVV10 of a compound with moments on an open d shell can be several times too narrow.", "r²SCAN+rVV10 can choose the wrong magnetic order, or give one to a crystal that really has none."], "values": {"mean_charges_e": {"Rb": 0.85, "Mn": 1.29, "Zr": 2.21, "S": -1.2}, "charges_of_unlike_sites_e": {"S1": -1.2, "S2": -1.17, "S3": -1.22, "S4": -1.19}, "mean_basin_volumes_Å3": {"Rb": 29.4, "Mn": 11.5, "Zr": 12.3, "S": 31.1}}, "structure": {"cell": {"a": 7.426, "c": 24.452}, "sites": [["Rb", "3a", 0, 0, 0], ["Rb", "3a", 0, 0, 0.3473], ["Mn", "3a", 0, 0, 0.504], ["Zr", "9b", 0.1645, 0.8355, 0.8325], ["S", "3a", 0, 0, 0.2224], ["S", "3a", 0, 0, 0.7719], ["S", "9b", 0.165, 0.835, 0.1084], ["S", "9b", 0.1696, 0.8304, 0.5585]], "relaxed_in": "r²SCAN+rVV10", "starting_structure": "a calculated one from the Alexandria database"}, "ground_state": {"method": "r²SCAN+rVV10", "program": "our DFT code", "energy_above_hull_meV_per_atom": 14, "magnetic_order": "antiferromagnetic"}, "notes_on_the_results": {"notes": ["The basins leave out 8% of the cell, where the density is under 0.001 electrons per bohr³."]}, "run_times": {"this_property": ["Our DFT code, r²SCAN+rVV10 single point with Bader charges (28 atoms, 64 k-points, spin-polarised): 89 s on 16 vCPUs (Intel Xeon)."]}}